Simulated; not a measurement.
{"formula": "Ca2Mn2O7", "space_group": "P-1", "property": "orbital make-up of the electronic states", "method": {"name": "r²SCAN+U (U = 1.7 eV on Mn), with Löwdin's projections of the states", "program": "our DFT code", "known_error": "In our tests on eleven compounds of Cr to Ni, VASP's U, which acts on other orbitals than our DFT code's, gave the d states 1 to 9 points more of the valence edge, in one made the lowest empty state another band's, and moved the d states' centre up by up to 0.4 eV and the anion's p down by up to 0.6 in the five where those were compared, while another choice of orbitals often changes a share by 10 to 60% of itself."}, "notes": ["Our DFT code projects the states on free atoms' orbitals, made orthogonal by Löwdin's method, and our own script averages over energy, so counts and shares are approximate.", "A shell's centre is the mean energy of the middle 80% of its filled states, over all its element's atoms, and its marks are the means around their 10% and 90% points. Its count includes its share of the bonds, so a formally empty shell has one too.", "What a shell has below the lowest energy that is counted, as in the 2s bands of N, O and F, is left out, so its count can be short.", "Energies are from the valence-band top, and states are counted down to −12 eV. A shell may have gaps between its marks, so its centre is a mean and needn't be a level. Weight in a distant band can pull a mark far out, and the centre too.", "The U lowers the filled states of the shell that it acts on and raises the empty ones, so these figures depend on its size.", "The shares of the highest filled and the lowest empty state are means over any states that are degenerate with them. Those within 0.3 eV can differ, since a flatter band nearby can outweigh that state.", "The rest of the states lies in shells that aren't named, such as most elements' outer s, or in no orbital, as between the atoms. Most metals' empty p shells aren't projected on, so their neighbours' counts and shares take in part of that weight.", "The empty d shell of Ca is projected on for the shares, and not for the counts.", "The d shell of Ca is wide enough to take in part of the neighbours' states, so its weight in the filled states can be too high.", "The remaining notes are on the crystal's structure and ground state.", "In our tests on oxides, the gap in r²SCAN with a U missed measured ones by 0.5 eV on average, and was about as often too wide as too narrow.", "r²SCAN+U can choose the wrong magnetic order, or give one to a crystal that really has none."], "caution": "The crystal's structure or ground state is in some doubt; see the notes after the results.", "structure": {"cell": {"a": 6.619, "b": 6.881, "c": 6.911, "alpha": 87.23, "beta": 63.37, "gamma": 84.01}, "sites": [["Ca", "2i", 0.2286, 0.4329, 0.23], ["Ca", "2i", 0.2464, 0.8479, 0.8325], ["Mn", "2i", 0.2284, 0.9355, 0.3568], ["Mn", "2i", 0.3034, 0.3406, 0.7352], ["O", "2i", 0.0384, 0.9121, 0.6318], ["O", "2i", 0.1463, 0.1951, 0.9372], ["O", "2i", 0.1619, 0.4459, 0.6029], ["O", "2i", 0.2447, 0.7753, 0.179], ["O", "2i", 0.3743, 0.5157, 0.8533], ["O", "2i", 0.3833, 0.1227, 0.2482], ["O", "2i", 0.4536, 0.7985, 0.4336]], "relaxed_in": "r²SCAN+U (U = 1.7 eV on Mn)", "starting_structure": "a guess, made by putting other elements into another crystal's structure, and relaxing or resizing it with learned potentials"}, "values": {"filled_shells": {"Mn 3d": {"electrons_per_atom": 4.8, "centre_eV": -4.33, "lower_mark_eV": -5.8, "upper_mark_eV": -1.0}, "O 2p": {"electrons_per_atom": 4.9, "centre_eV": -2.95, "lower_mark_eV": -5.1, "upper_mark_eV": -1.1}}, "shares_within_0.3_eV_of_the_valence_band_top_percent": {"O 2p": 66, "Mn 3d": 30, "Ca 3d": 2, "the rest": 2}, "shares_within_0.3_eV_of_the_conduction_band_bottom_percent": {"Mn 3d": 49, "O 2p": 44, "Ca 3d": 3, "the rest": 4}, "shares_of_the_highest_filled_state_percent": {"O 2p": 69, "Mn 3d": 28, "Ca 3d": 1, "the rest": 2}, "shares_of_the_lowest_empty_state_percent": {"Mn 3d": 49, "O 2p": 43, "Ca 3d": 4, "the rest": 4}}, "ground_state": {"method": "r²SCAN+U", "program": "our DFT code", "energy_above_hull_meV_per_atom": 104, "magnetic_order": "antiferromagnetic", "kind_of_order_is_decided_in_this_method": false}, "notes_on_the_results": {"notes": ["The remaining notes are on the crystal's structure and ground state.", "The magnetic order is undecided, since the lowest states are too close to rank with confidence.", "The gap depends on the order: in r²SCAN+U and on the same k-points, another state, with a net moment of 4.0 μB per formula unit, has a gap that is 0.38 eV narrower.", "The electrons with a U may settle in several states, and this is the lowest that a search found in this cell."]}, "run_times": {"this_property": ["Our DFT code, r²SCAN+U single point with density of states, 2 runs (22 atoms, 80 k-points, 720-point k-mesh for the density of states, spin-polarised): 7.3 to 10 min each on 16 vCPUs (AMD EPYC).", "Of these, the runs added for the analysis of the shells (methods run: r²SCAN+U) used 2.7 vCPU-hours.", "Of these, the runs added for the analysis of the band edges (methods run: r²SCAN+U) used 2.0 vCPU-hours.", "A calculation may also rest on runs that weren't added for it."]}}